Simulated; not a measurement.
{"formula": "MnS", "space_group": "Fm-3m", "property": "the paramagnet's gap, local moment and mass enhancement, from its frontier d bands alone", "method": {"name": "DMFT on the frontier bands, starting from the crystal as relaxed in r²SCAN", "program": "w2dynamics 1.1.5; Quantum ESPRESSO 7.5; our DFT code; TRIQS 4.0.2", "settings": {"bands": "r2scan", "kelvin": 600}, "run_in": "r²SCAN+DMFT on the frontier bands at 600 K", "by_quantity": ["band gap: r²SCAN+DMFT on the frontier bands at 600 K, paramagnetic"], "in_general": "Dynamical mean-field theory, by quantum Monte Carlo without magnetic order, on only the r²SCAN d bands at the Fermi level, which must stand apart. U and J come from the constrained RPA, raised by 15% (PBEsol's by 30%) where only some d orbitals count. Only density–density terms are kept. Correlations between atoms, spin–orbit coupling and other bands, which may narrow a gap, are left out. Quantum ESPRESSO gives the bands, our DFT code U and J, w2dynamics the impurity's solution, and TRIQS the lattice sums. Our own scripts choose the bands, run the loop, fit the self-energy, and derive gaps, masses and γ.", "caveats": ["The gap is found from a self-energy that is continued from imaginary frequencies, so gaps that differ by under about 0.4 eV may differ only by noise.", "Whether and by how much the calculated U and J are raised was chosen here to suit measured gaps and heat capacities, perhaps including this crystal's."]}, "structure": {"cell": {"a": 5.169}, "sites": [["Mn", "4a", 0, 0, 0], ["S", "4b", 0.5, 0.5, 0.5]], "relaxed_in": "r²SCAN", "starting_structure": "a measured one from the Crystallography Open Database"}, "values": {"paramagnet's_state_by_DMFT_on_the_frontier_bands_(insulator_semimetal_bad_metal_damped_metal_or_Fermi_liquid)": "insulator", "paramagnet's_gap_by_DMFT_on_the_frontier_bands_in_eV": 2.6, "gap_clear_of_the_other_bands_in_DMFT_on_the_frontier_bands": true, "mass_enhancement_by_DMFT_on_the_frontier_bands": null, "electronic_heat_capacity_coefficient_γ_by_DMFT_on_the_frontier_bands_per_formula_unit_in_mJ/(mol_K²)": null, "paramagnet's_lasting_local_moment_along_one_axis_by_DMFT_on_the_frontier_bands_in_μB": 4.9, "instantaneous_local_moment_along_one_axis_by_DMFT_on_the_frontier_bands_in_μB": 4.95}, "notes_on_the_results": {"notes": ["DMFT of the paramagnet at 600 K, by w2dynamics and TRIQS on Mn's d bands alone, which in Quantum ESPRESSO's r²SCAN (with PBEsol's pseudopotentials, remade without their model core charges) without spin are 4.20 eV wide and hold 5 electrons in five orbitals on each Mn. The constrained RPA, by our DFT code, gives U = 3.6 and J = 0.49 eV. They aren't raised where all five orbitals count, so a like crystal in which fewer count is treated as more strongly correlated. Our DFT code gives the width as 4.45 eV, but the results rest on Quantum ESPRESSO's. Without spin, r²SCAN split the d orbitals of the high-spin salts Li₆MnCl₈, MnPS₃ and CoCl₂ about twice as far as PBEsol did. With five electrons that lowers the cost of moving one, and can give a false low spin.", "The paramagnet is an insulator, with a gap of 2.6 eV, where the bands have none. That counts these bands alone. In r²SCAN the nearest others lie 1.8 eV below the Fermi level and 2.6 eV above it, which is outside the gap if it opens evenly about that level.", "The number of electrons on each Mn fluctuates by ±0.23. Electrons in each orbital, lowest level first: t₂g 1.00 × 3; eg 1.00 × 2. The bands have 1.54 and 0.19.", "Its moment is 4.95 μB at any instant, as a root mean square along one axis, and 4.94 μB of that lasts rather than being screened. The states peak at roughly −3.3, −1.8, +1.9 and +3.0 eV from the middle of the gap. The gap is found from a self-energy that is continued from imaginary frequencies, so gaps that differ by under about 0.4 eV may differ only by noise."], "on_the_method": {"caveats": ["The paramagnet is an insulator, with a gap of 2.6 eV, where the bands have none. That counts these bands alone."]}}, "run_times": {"this_calculation": ["Quantum ESPRESSO, r²SCAN ground state and orbital-projected bands (2 atoms): 31 s on 16 vCPUs (AMD EPYC)."]}}